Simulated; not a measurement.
{"formula": "Sr7Ca", "space_group": "P-6m2", "property": "orbital make-up of the electronic states", "method": {"name": "r²SCAN, with Löwdin's projections of the states", "program": "our DFT code", "known_error": "In our tests on 61 crystals, our DFT code and VASP agreed within 0.05 eV on a centre and 1 point on a share nine times in ten, but another choice of orbitals often changes a share by 10 to 60% of itself, and typically moves a centre by 0.1 eV, or by 0.3 for an early metal's d and 0.7 for a metal's p."}, "notes": ["Our DFT code projects the states on free atoms' orbitals, made orthogonal by Löwdin's method, and our own script averages over energy, so counts and shares are approximate."], "caution": "The crystal's structure or ground state is in some doubt; see the notes after the results.", "structure": {"cell": {"a": 8.522, "c": 6.948}, "sites": [["Sr", "1a", 0, 0, 0], ["Sr", "3j", 0.4985, 0.5015, 0], ["Sr", "3k", 0.8335, 0.1665, 0.5], ["Ca", "1d", "1/3", "2/3", 0.5]], "relaxed_in": "r²SCAN", "starting_structure": "a calculated one from the Alexandria database"}, "values": {"shares_at_the_fermi_level_percent": null}, "ground_state": {"method": "r²SCAN", "program": "our DFT code", "energy_above_hull_meV_per_atom": 0, "magnetic_order": "ferromagnetic"}, "notes_on_the_results": {"notes": ["This analysis names no shell of its elements.", "A run for this analysis departs from the ground state's: a moment differs by 0.22 μB. So one of the two isn't converged, or they are in different states. For that reason its figures, which follow, don't count as the crystal's values. States at the Fermi level, per eV and per atom of each element: Sr 4d 0.414 and Ca 3d 0.335. So the states there are 75% Sr 4d, 9% Ca 3d and 17% in other orbitals. The d shells of Sr and Ca are wide enough to take in part of their neighbours' states, so their shares can be too high. All the states, of both spins, per eV and atom: 0.485 at the Fermi level. Below it they average 1.003 over 0.3 eV and 0.872 over 1.5 eV, and above it 0.512 and 1.333. Within 1.5 eV of the Fermi level, and averaged over about 0.1 eV, that density is highest (2.04) at the upper end of that range. It is lowest (0.39) at +0.05 eV.", "The remaining notes are on the crystal's structure and ground state.", "DFT often gives a metal weak moments that the real one lacks, so this one's may not be real."]}, "run_times": {"this_property": ["Our DFT code, r²SCAN single point with density of states, 4 runs (8 atoms, 810-point k-mesh for the density of states, spin-polarised): from 2.6 min (5×5×5 k-mesh) to 5.5 min (8×8×8 k-mesh) on 16 vCPUs, summing to 17 min."]}}